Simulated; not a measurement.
{"formula": "La2Pd3Cu", "space_group": "Pmm2", "property": "relaxed structure and formation energy", "method": {"name": "r²SCAN", "program": "dft", "known_error": "On alloys and other crystals with few anions or none in our tests, it missed measured formation enthalpies by 0.05 eV per atom and volumes by 1.5% on average. Its competing phases and elements may have used any of our builds. Put on one zero, their energies agreed within 0.13 meV per atom in nine of ten, but about one magnetic run in fifty ended in another state."}, "notes": ["A learned potential took the relaxation's first steps, and DFT finished it. No distortion of lower symmetry was looked for, except any that an order of spins or orbitals brings, so the crystal may be unstable against one.", "The hull is built from a list of measured and predicted phases of these elements, in the same method. Most of those were relaxed by a learned potential and then loosely by DFT, which in a few left the potential's cell as it was.", "In our tests the cohesive energies of 22 transition metals missed by 0.4 eV per atom on average, and a compound carries its elements' errors in proportion.", "The states at the Fermi level are averaged over about 0.1 eV.", "A label such as La1 counts that element's sites, in the structure's order.", "The formation energy is relative to double hcp La, fcc Pd (ferromagnetic in r²SCAN, unlike the real metal; the moments lower that metal by about 10 meV per Pd atom) and fcc Cu.", "Our list of phases has no other structure of this formula, so none was compared."], "structure": {"cell": {"a": 3.844, "b": 4.409, "c": 7.819}, "sites": [["La", "1a", 0, 0, 0], ["La", "1b", 0, 0.5, 0.4861], ["Pd", "1c", 0.5, 0, 0.3361], ["Pd", "1c", 0.5, 0, 0.6777], ["Pd", "1d", 0.5, 0.5, 0.1389], ["Cu", "1d", 0.5, 0.5, 0.821]], "relaxed_in": "r²SCAN", "before_relaxation": {"source": "a calculated one from the Alexandria database", "space_group": "Pmm2", "cell": {"a": 3.849, "b": 4.453, "c": 7.874}, "sites": [["La", "1a", 0, 0, 0], ["La", "1b", 0, 0.5, 0.4856], ["Pd", "1c", 0.5, 0, 0.3348], ["Pd", "1c", 0.5, 0, 0.6766], ["Pd", "1d", 0.5, 0.5, 0.1393], ["Cu", "1d", 0.5, 0.5, 0.8208]]}}, "values": {"formation_energy_eV_per_atom": -0.687, "energy_above_hull_meV_per_atom": 50, "cohesive_energy_eV_per_atom": 4.7, "band_gap_eV": 0.0, "states_at_fermi_level_per_eV_per_atom": 0.43, "unenhanced_sommerfeld_coefficient_mJ_per_K2_per_mol_of_atoms": 1.01, "density_g_per_cm3": 8.28, "volume_Å3_per_atom": 22.08, "magnetic_order": "none", "dimensions_of_bonding": 3, "is_polar": true, "nearest_neighbours_Å": {"Pd–Cu": 2.47, "Pd–Pd": 2.67, "La–Pd": 3.12}, "neighbours": {"La1": "8 Pd (4 at 3.12, 2 at 3.17 and 2 at 3.26 Å), 4 Cu at 3.24 Å and 2 La at 3.84 Å", "La2": "10 Pd (4 at 3.15, 4 at 3.29 and 2 at 3.33 Å), 2 Cu at 3.25 Å and 2 La at 3.84 Å", "Pd1": "3 Pd (1 at 2.67 and 2 at 2.69 Å) and 6 La (4 at 3.15 and 2 at 3.26 Å)", "Pd2": "2 Cu at 2.47 Å, 1 Pd at 2.67 Å and 6 La (2 at 3.17 and 4 at 3.29 Å)", "Pd3": "1 Cu at 2.49 Å, 2 Pd at 2.69 Å and 6 La (4 at 3.12 and 2 at 3.33 Å)", "Cu": "3 Pd (2 at 2.47 and 1 at 2.49 Å) and 6 La (4 at 3.24 and 2 at 3.25 Å)"}, "shortest_distances_of_other_pairs_Å": {"Cu–Cu": 3.84}, "lowest_mixture_of_other_formulas": [{"formula": "La3Pd5", "space_group": "Fdd2", "share_of_atoms": 0.667, "formation_energy_eV_per_atom": -0.879, "structure_is_by_analogy": true}, {"formula": "LaPdCu4", "space_group": "Cmmm", "share_of_atoms": 0.25, "formation_energy_eV_per_atom": -0.319, "structure_is_from": "our own calculations"}, {"formula": "LaPd", "space_group": "Cmcm", "share_of_atoms": 0.083, "formation_energy_eV_per_atom": -0.844, "structure_is_from": "the Materials Project"}], "energy_above_that_mixture_meV_per_atom": 50}, "notes_on_the_results": {"notes": ["The relaxed crystal is itself among the listed phases, one from Alexandria.", "No lower state came from starting with parallel spins."]}, "run_times": {"relaxation_and_ground_state": ["The learned potential PET-MAD, first guess at the structure, which DFT may not use (6 atoms): 9 s on 4 vCPUs (Intel Xeon).", "r²SCAN single point, 5 runs (6 atoms): from 11 s (252 k-points, light settings) to 30 s (700 k-points) on 4 vCPUs (Intel Xeon), summing to 97 s.", "r²SCAN relaxation (6 atoms, 280 k-points, 6 steps): 30 s on 4 vCPUs (AMD EPYC).", "r²SCAN single point with band energies (6 atoms, 336 k-points, bands at 292 k-points): 13 s on 16 vCPUs (AMD EPYC).", "Together these used 13 vCPU-minutes."]}}